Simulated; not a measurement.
{"formula": "Au4In2Bi", "space_group": "C2/c", "property": "Bader charges", "method": {"name": "r²SCAN, with Bader's analysis of the density", "program": "our DFT code", "known_error": "In our tests on over 100 crystals, our DFT code's and VASP's mean charges of an element differed by 0.01 e in the median, and by about 0.3 e at most, in perchlorates, where our DFT code's match a calculation with all the electrons."}, "notes": ["A Bader charge is not an oxidation state: in a salt it's usually smaller, and in an alloy it also counts how the atoms share the space.", "Our own script averages the atoms' charges, and gives any maximum of the density on a bond between two like atoms of a non-metal or metalloid to those atoms.", "Electrons between the atoms, as in an electride, count as an atom's unless the density has a maximum there.", "The values leave out spin–orbit coupling."], "caution": "The crystal's structure or ground state is in some doubt; see the notes after the results.", "values": {"mean_charges_e": {"Au": -0.53, "In": 0.77, "Bi": 0.57}, "mean_basin_volumes_Å3": {"Au": 23.2, "In": 19.0, "Bi": 24.3}}, "structure": {"cell": {"a": 17.49, "b": 5.273, "c": 6.99, "beta": 105.92}, "sites": [["Au", "8f", 0.0759, 0.2594, 0.1896], ["Au", "8f", 0.1803, 0.3934, 0.9342], ["In", "8f", 0.174, 0.1154, 0.5852], ["Bi", "4e", 0, 0.769, 0.25]], "relaxed_in": "r²SCAN", "starting_structure": "a calculated one from the Alexandria database"}, "ground_state": {"method": "r²SCAN", "program": "our DFT code", "energy_above_hull_meV_per_atom": 60, "magnetic_order": "none"}, "notes_on_the_results": {"notes": ["The remaining notes are on the crystal's structure and ground state.", "The crystal's relaxation moved far from the starting structure."]}, "run_times": {"this_property": ["Our DFT code, r²SCAN single point with Bader charges (14 atoms, 315 k-points): 37 s on 16 vCPUs (Intel Xeon)."]}}